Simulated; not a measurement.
{"formula": "RbH2Cl", "space_group": "Pmmn", "property": "spin–orbit splittings at the band edges", "method": {"name": "r²SCAN with spin–orbit coupling", "program": "dft", "known_error": "In our tests on 11 semiconductors with no atom heavier than tellurium, r²SCAN's split-off energies were typically 5% under the measured ones (in Carrier and Wei, arXiv:cond-mat/0403409), while its gaps are usually too narrow, and its spin splittings have had only one test against measurement (Sakano et al., arXiv:1205.3005)."}, "notes": ["The bands, and so the gap, were made self-consistent with spin–orbit coupling, with no atom moved.", "The crystal has an inversion, which with time reversal keeps every level twofold, so no band's spins are split.", "Coordinates of k are in the reciprocal axes of the conventional cell.", "The remaining notes are on the crystal's structure and ground state.", "The gap in r²SCAN+rVV10 is typically 20 to 30% too narrow, by our tests."], "caution": "The crystal's structure or ground state is in some doubt; see the notes after the results.", "structure": {"origin_choice": 2, "cell": {"a": 4.568, "b": 4.628, "c": 8.141}, "sites": [["Rb", "2a", 0.25, 0.25, 0.202], ["H", "4e", 0.25, 0.6694, 0.5295], ["Cl", "2a", 0.25, 0.25, 0.8051]], "relaxed_in": "r²SCAN+rVV10", "starting_structure": "a calculated one from the Open Quantum Materials Database"}, "values": {"r²SCAN_gap_without_the_coupling_eV": 6.08, "r²SCAN_gap_with_the_coupling_eV": 6.04, "valence_top_at": "zone-boundary point k = (0, 0, 0.5)", "conduction_bottom_at": "zone-boundary point k = (0.5, 0.5, 0)", "valence_spin_splitting_meV": 0, "valence_spin_splitting_coefficient_α_eV_Å": 0, "conduction_spin_splitting_meV": 0, "conduction_spin_splitting_coefficient_α_eV_Å": 0}, "ground_state": {"method": "r²SCAN+rVV10", "program": "dft", "energy_above_hull_meV_per_atom": 31, "magnetic_order": "none"}, "notes_on_the_results": {"notes": ["Without the coupling, neither edge is a threefold level that lies clear of the other bands, so no split-off energy is given.", "The remaining notes are on the crystal's structure and ground state.", "The crystal's strongest bonds, judged by their lengths, formed layers before its relaxation, and now form a three-dimensional network."]}, "run_times": {"this_property": ["r²SCAN single point, 2 runs (8 atoms): 7 s (75 k-points) and 10 s (216 k-points) on 4 vCPUs (Intel Xeon).", "r²SCAN single point with band energies, 3 runs (8 atoms, 75 k-points): from 7 s (bands at 40 k-points) to 10 s (bands at 94 k-points) on 4 vCPUs (Intel Xeon), summing to 24 s.", "r²SCAN+SOC single point with band energies (8 atoms, 75 k-points, with a search for the band edges over many further k-points): 4 s on 16 vCPUs (AMD EPYC).", "Together these used 3.8 vCPU-minutes."]}}